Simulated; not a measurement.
{"kind": "a ferroelectric domain wall in a random alloy", "material": "Al₀.₇₅₀Sc₀.₂₅₀N", "phase": "wurtzite (P6₃mc), whose non-polar parent has flat hexagonal layers. That phase is assumed, and needn't be the stable one, nor switch in practice", "condition": "on its own relaxed lattice", "wall": "180° wall on (21-30), an IDB* with a kink every 2½ cells, whose step moves those kinks", "method": "Plane-wave PAW DFT at 0 K, with no applied field and no zero-point energy, in the DFT code, whose builds are named with the runs below. The main method is r²SCAN+rVV10, on whose forces the structures were relaxed. The periodic cell has 216 sites and two walls, and is 28 Å long. It holds one random arrangement (number 3), with the guests spread evenly over the planes, and its lattice is the single domain's, relaxed in the host's shape. The wall's energy is the mean of four walls, from two cells in which the domains have changed places, so that the alloy's local preference for either domain cancels. One wall was then put at four places, 1.1 Å apart, which climbing elastic bands join. The learned potential PET-MAD proposed starts and steps. It relaxed 6 shaken copies of each single domain, 11 of each place of the wall and several starting paths for each band, and DFT tried the lowest. A copy of a single domain in which a row had reversed wasn't counted, though in a rich alloy one can be lower. The values in r²SCAN, PBEsol, LDA and HSE06 are single points on the main method's structures, stretched as each one's lattice of the pure host is, which tend to agree better than separate relaxations would. In a rich alloy the pure host's stretch leaves the other methods under stress. The DFT code's energies are on a shifted 2×2×1 k-mesh, at a cutoff of 540 eV (510 in HSE06). Its search for lower electronic states was on for each of those points, which were closed shells, without spin. Each step reverses only two columns, so its barrier goes by the few cations in those, and no mean is given.", "numerical_checks": "One arrangement in a small cell is only a sample. Along one series of AlScN the wall's energy strayed from a smooth trend by up to about 20%. Barriers hold only for the cell that is named, since in AlN eight lone defects' effects on one changed by 100% of their mean size, on average, in a cell of twice the area.", "series": ["The 180° wall on (21-30), an IDB* with a kink every 2½ cells, whose step moves those kinks, in AlN alloyed with Sc, in arrangement 3, changing the share of its Al that is replaced", "The 180° wall on (21-30), an IDB* with a kink every 2½ cells, whose step moves those kinks, in AlN with about 25% of its Al replaced, in arrangement 3, changing the guests"], "lab_check": "No measured barrier or binding energy was found, nor any directly measured wall energy, so those are unchecked. The main method met five of six marks on walls' structure and gap, which were set beforehand. At GaN's (10-10) wall one domain's Ga layers lie 7.5 pm along c from the other's N layers, against a measured 8 ± 1 (7% less), and the wall expands by 4.7 pm, against 0 ± 4, which is the miss (1.7% of the planes' spacing; Labat et al., doi:10.1021/acsnano.5b03857). That plane is lower than (11-20), as is seen. The gap there is unchanged within 0.4%, where luminescence suggests a fall of 0.55% (arXiv:1607.04036). That met its mark only barely, so small changes of a gap shouldn't be trusted. In GaN with 31% Sc, the steps between facing columns are 2% larger for the metals, and 15% smaller for N, than those imaged in a film that its authors modelled at that share (arXiv:2312.08645).", "wall_energy_mJ_per_m2": {"r²SCAN+rVV10": 207, "r²SCAN": 197, "PBEsol": 198, "LDA": 208, "HSE06": 196}, "agreement": "The methods agree on the sign of the wall's energy, and span 6% of the largest value.", "frame": "The wall lies in the xy plane, with the domain A above it and B below, and a step moves it upwards, so that B grows. From the non-polar parent, A's cations are shifted against its anions towards +x, and B's towards −x, and at a 90° wall both towards +z as well. A row is a line of atoms along x.", "steps": [{"band": 1, "cations_in_the_rows_that_reverse": {"Al": 3, "Sc": 1}, "barrier_upwards_and_downwards_eV": {"r²SCAN+rVV10": [0.574, 0.715], "r²SCAN": [0.584, 0.716], "PBEsol": [0.513, 0.644], "LDA": [0.534, 0.67], "HSE06": [0.558, 0.695]}}, {"band": 2, "cations_in_the_rows_that_reverse": {"Al": 3, "Sc": 1}, "barrier_upwards_and_downwards_eV": {"r²SCAN+rVV10": [0.789, 0.709], "r²SCAN": [0.794, 0.722], "PBEsol": [0.718, 0.647], "LDA": [0.74, 0.652], "HSE06": [0.783, 0.72]}}, {"band": 3, "cations_in_the_rows_that_reverse": {"Sc": 1, "Al": 3}, "barrier_upwards_and_downwards_eV": {"r²SCAN+rVV10": [0.777, 0.777], "r²SCAN": [0.788, 0.78], "PBEsol": [0.709, 0.706], "LDA": [0.722, 0.729], "HSE06": [0.781, 0.769]}}], "in_r²SCAN+rVV10": {"lattice_Å": {"a": 3.217, "c": 5.015}, "shift_between_the_domains_as_a_share_of_the_pure_host's": 0.944, "wall's_area_in_the_cell_Å2": 85.4, "pure_host's_wall_energy_mJ_per_m2": 292, "bonds_and_charges": {"about": "An ion's neighbours are the counter-ions within 1.27 times the mean of its three shortest bonds.", "in_a_single_domain": {"Sc": {"ions_by_number_of_neighbours": {"4": 27}, "shortest_mean_longest_bond_Å": [2.019, 2.065, 2.127], "least_and_most_Bader_charge": [1.87, 1.9]}, "N": {"least_and_most_Bader_charge": [-2.5, -1.99]}, "Al": {"ions_by_number_of_neighbours": {"4": 81}, "shortest_mean_longest_bond_Å": [1.845, 1.906, 1.999], "least_and_most_Bader_charge": [2.49, 2.5]}}, "within_2.9_Å_of_the_walls": {"Sc": {"ions_by_number_of_neighbours": {"4": 12}, "shortest_mean_longest_bond_Å": [2.009, 2.064, 2.154], "least_and_most_Bader_charge": [1.87, 1.9]}, "N": {"least_and_most_Bader_charge": [-2.5, -2.16]}, "Al": {"ions_by_number_of_neighbours": {"4": 36}, "shortest_mean_longest_bond_Å": [1.831, 1.904, 2.048], "least_and_most_Bader_charge": [2.49, 2.5]}}}}, "gap_on_the_k-mesh,_which_misses_Γ,_in_a_single_domain_and_with_the_walls_eV": {"r²SCAN+rVV10": [4.32, 4.12], "HSE06": [5.26, 5.05]}, "structure_in_r²SCAN+rVV10": {"about": "The atoms within 2.9 Å of the plane where the domains were joined, in Å.", "cell": [[10.03, 0.0, 0.0], [0.0, 8.512, 0.0], [-0.022, 3.106, 28.541]], "atoms": ["Sc -0.263 2.417 -2.812", "Al 4.553 2.446 -2.858", "N 7.693 2.465 -2.627", "Al 2.090 4.349 -2.528", "N 0.195 4.399 -2.502", "Al 7.150 4.250 -2.423", "N 5.280 4.128 -2.540", "Al -0.403 7.881 -1.814", "N 2.767 7.711 -1.852", "Al 4.640 7.922 -1.771", "N 7.709 7.961 -1.723", "Sc 2.332 1.148 -1.424", "N 0.230 1.058 -1.385", "Al 7.062 1.224 -1.382", "N 5.015 1.250 -1.407", "Al -0.457 4.900 -0.826", "N 2.716 4.908 -0.849", "Sc 4.826 4.893 -0.696", "N 7.581 4.928 -0.686", "Al 2.121 6.628 -0.454", "N 0.181 6.615 -0.553", "Al 7.147 6.765 -0.367", "N 5.254 6.881 -0.347", "Al 0.245 1.799 0.326", "N 2.146 1.697 0.525", "Al 5.211 1.817 0.453", "N 7.114 1.841 0.403", "Sc 2.624 3.635 0.782", "N -0.322 3.590 0.529", "Al 7.748 3.602 0.705", "N 4.725 3.560 0.879", "Sc 0.105 7.338 1.371", "N 2.257 7.255 1.416", "Al 5.297 7.334 1.479", "N 7.272 7.329 1.449", "Al 2.806 0.544 1.805", "N -0.478 0.759 1.649", "Al 7.704 0.652 1.751", "N 4.717 0.584 1.827", "Sc 0.093 4.240 2.517", "N 2.164 4.315 2.651", "Al 5.301 4.242 2.516", "N 7.262 4.251 2.475", "Al 2.781 6.068 2.827", "Al 7.734 6.116 2.831", "N 4.719 6.067 2.813"]}, "run_times": ["r²SCAN+rVV10 relaxation of the unit cell, with starts or steps proposed by the learned potential PET-MAD, and its Berry phases (4 atoms): 26 s on 8 vCPUs (AMD EPYC).", "r²SCAN+rVV10 relaxations and elastic bands of a clean wall in the DFT code, with starts or steps proposed by the learned potential PET-MAD (108 atoms): 710 s on 8 vCPUs (AMD EPYC).", "r²SCAN+rVV10 single points, with a search for lower electronic states (108 atoms): 142 s on 8 vCPUs (AMD EPYC).", "r²SCAN+rVV10 relaxations of the alloy's two single domains, in the DFT code, with starts or steps proposed by the learned potential PET-MAD (216 atoms): 470 s on 16 vCPUs (AMD EPYC 9755).", "r²SCAN+rVV10 relaxations of the alloy with the wall at one place, in the DFT code, with starts or steps proposed by the learned potential PET-MAD, 5 runs (216 atoms): 190 to 434 s each on 16 vCPUs (AMD EPYC, Intel Xeon).", "r²SCAN+rVV10 elastic bands of one step of the wall, in the DFT code, with starts or steps proposed by the learned potential PET-MAD, 3 runs (216 atoms): 1,001 to 2,467 s each on 16 vCPUs (AMD EPYC, Intel Xeon).", "r²SCAN+rVV10 single points, with a search for lower electronic states (216 atoms): 1,283 s on 16 vCPUs (AMD EPYC).", "r²SCAN relaxation of the unit cell, with starts or steps proposed by the learned potential PET-MAD, and its Berry phases (4 atoms): 22 s on 8 vCPUs (AMD EPYC).", "r²SCAN single points, with a search for lower electronic states (216 atoms): 1,192 s on 16 vCPUs (AMD EPYC).", "PBEsol relaxation of the unit cell, with starts or steps proposed by the learned potential PET-MAD, and its Berry phases (4 atoms): 20 s on 8 vCPUs (AMD EPYC).", "PBEsol single points, with a search for lower electronic states (216 atoms): 379 s on 16 vCPUs (Intel Xeon).", "LDA relaxation of the unit cell, with starts or steps proposed by the learned potential PET-MAD, and its Berry phases (4 atoms): 17 s on 8 vCPUs (AMD EPYC).", "LDA single points, with a search for lower electronic states (216 atoms): 258 s on 16 vCPUs (AMD EPYC).", "HSE06 relaxation of the unit cell, with starts or steps proposed by the learned potential PET-MAD (4 atoms): 19 s on 8 vCPUs (AMD EPYC).", "HSE06 single points, with a search for lower electronic states (216 atoms): 10,773 s on 16 vCPUs (Intel Xeon)."]}